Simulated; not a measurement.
{"formula": "Bi4GeTe6S", "space_group": "P-3m1", "property": "Seebeck coefficient against doping and temperature", "of": {"carriers": "electrons"}, "method": {"name": "Boltzmann equation at a constant relaxation time, on r²SCAN's bands with spin–orbit coupling and without rVV10", "program": "The DFT code and BoltzTraP2 26.3.1", "known_error": "In our tests on six undoped semimetals at 300 K, it had the wrong sign in four, and missed the measured coefficients by 9 to 177 μV/K. In later tests with the DFT code on ScAs and WSi₂, whose bands overlap by over 1 eV, it had the right signs, and missed their small coefficients by up to 7 μV/K. In our tests on 18 doped crystals with gaps under 1 eV in r²SCAN, it missed 76 measured coefficients by 24 μV/K in the median, and nine in ten by under 100. Our checks add no k-points between the lines that a note describes, so a value can occasionally be off by several times what they show, above all where many bands cross near an edge, as in a supercell."}, "notes": ["The undoped values hang on the gap, and the coefficient above all on the assumption that electrons and holes have the same relaxation time.", "Each mass is that of one parabolic band with as many electrons and the same conductivity or Seebeck coefficient. Those are of the electrons alone, and count the undoped crystal's own among them.", "While one sign of carrier conducts, the coefficient depends on how the relaxation time changes with energy, and not on its length. The second set of values has scattering in proportion to the density of states, which in doped crystals missed measurements by more, nearly always falling short, and sometimes had the wrong sign.", "Doping only moves the Fermi level in the static crystal's bands, which is crude at 10²¹ per cm³. Phonon drag and polarons are left out, and whether the crystal can be so doped or so heated isn't calculated.", "The remaining notes are on the crystal's structure and ground state.", "Without spin–orbit coupling, the gap in r²SCAN+rVV10 of a compound of Pb, Bi or Po can be far wider than the real one, as it is in PbTe and Bi₂Te₃.", "With spin–orbit coupling a gap in r²SCAN+rVV10 is usually too narrow, so it needn't be nearer the real one than the gap without."], "caution": "Some of these results are doubtful; see the notes after them.", "values": {"net_doping_per_cm3": [1e+18, 1e+19, 1e+20, 1e+21], "seebeck_coefficient_microvolt_per_K": {"300 K": [-51, -134, -44, null], "600 K": [-18, -63, -91, null], "900 K": [-36, -52, -114, null]}, "seebeck_coefficient_with_scattering_by_density_of_states_microvolt_per_K": {"300 K": [-30, -70, 11, null], "600 K": [-58, -63, -18, null], "900 K": [-59, -58, -38, null]}, "seebeck_coefficient_by_axis_microvolt_per_K": {"a": {"300 K": [-53, -136, -43, null], "600 K": [-32, -73, -91, null], "900 K": [-49, -64, -114, null]}, "c": {"300 K": [4, -80, -80, null], "600 K": [253, 201, -140, null], "900 K": [185, 163, -133, null]}}, "conductivity_over_relaxation_time_1e18_per_ohm_m_s": {"300 K": [0.54, 1.1, 6.5, null], "600 K": [1.8, 2.0, 6.2, null], "900 K": [3.6, 3.7, 6.3, null]}, "conductivity_over_relaxation_time_by_axis_1e18_per_ohm_m_s": {"a": {"300 K": [0.78, 1.5, 9.6, null], "600 K": [2.6, 2.9, 9.1, null], "900 K": [5.1, 5.3, 9.2, null]}, "c": {"300 K": [0.047, 0.085, 0.27, null], "600 K": [0.26, 0.22, 0.33, null], "900 K": [0.61, 0.57, 0.56, null]}}, "undoped_seebeck_coefficient_microvolt_per_K": {"300 K": -21, "600 K": -13, "900 K": -34}, "undoped_seebeck_coefficient_with_scattering_by_density_of_states_microvolt_per_K": {"300 K": -24, "600 K": -57, "900 K": -59}, "undoped_seebeck_coefficient_by_axis_microvolt_per_K": {"a": {"300 K": -23, "600 K": -27, "900 K": -48}, "c": {"300 K": 39, "600 K": 258, "900 K": 187}}, "undoped_conductivity_over_relaxation_time_1e18_per_ohm_m_s": {"300 K": 0.52, "600 K": 1.8, "900 K": 3.6}, "undoped_conductivity_over_relaxation_time_by_axis_1e18_per_ohm_m_s": {"a": {"300 K": 0.76, "600 K": 2.6, "900 K": 5.1}, "c": {"300 K": 0.046, "600 K": 0.27, "900 K": 0.62}}, "undoped_carriers_of_each_sign_per_cm3": {"300 K": 2.8e+18, "600 K": 1.4e+19, "900 K": 3.8e+19}, "fermi_level_above_the_conduction_band_bottom_eV": {"300 K": [0.0, 0.04, 0.21, null], "600 K": [0.02, 0.04, 0.19, null], "900 K": [0.05, 0.06, 0.17, null]}, "conductivity_mass_in_electron_masses": {"300 K": [0.28, 0.3, 0.43, null], "600 K": [0.35, 0.36, 0.46, null], "900 K": [0.44, 0.44, 0.51, null]}, "seebeck_mass_in_electron_masses": {"300 K": [0.34, 0.33, 0.32, null], "600 K": [0.32, 0.32, 0.36, null], "900 K": [0.36, 0.37, 0.41, null]}, "highest_power_factor_over_relaxation_time_1e10_W_per_m_K2_s": {"300 K": 2.1, "600 K": 8.2, "900 K": 16}, "doping_at_that_power_factor_per_cm3": {"300 K": 2e+19, "600 K": 6e+20, "900 K": 7e+20}, "seebeck_coefficient_at_that_power_factor_microvolt_per_K": {"300 K": -119, "600 K": -57, "900 K": -79}, "with_a_coefficient_of_at_least_100_microvolt_per_K": {"highest_power_factor_over_relaxation_time_1e10_W_per_m_K2_s": {"600 K": 4.8, "900 K": 13}, "doping_at_that_power_factor_per_cm3": {"600 K": 7e+19, "900 K": 3e+20}, "seebeck_coefficient_at_that_power_factor_microvolt_per_K": {"600 K": -100, "900 K": -100}}, "gap_of_these_bands_eV": 0.0}, "structure": {"cell": {"a": 4.302, "c": 24.113}, "sites": [["Bi", "2d", "1/3", "2/3", 0.1562], ["Bi", "2d", "1/3", "2/3", 0.4291], ["Ge", "1a", 0, 0, 0], ["Te", "2c", 0, 0, 0.229], ["Te", "2d", "1/3", "2/3", 0.6437], ["Te", "2d", "1/3", "2/3", 0.9312], ["S", "1b", 0, 0, 0.5]], "relaxed_in": "r²SCAN+rVV10", "starting_structure": "a calculated one, made by putting other elements into a structure from the Materials Project or the Crystallography Open Database and relaxing it with the learned potential PET-OMat"}, "ground_state": {"method": "r²SCAN+rVV10", "program": "dft", "energy_above_hull_meV_per_atom": 18, "magnetic_order": "none"}, "notes_on_the_results": {"notes": ["The undoped crystal's own electrons and holes change the coefficient by 10 μV/K or more up to 10¹⁹ per cm³ at 300 K, up to 10¹⁹ at 600 K and up to 10²⁰ at 900 K, and the second set's often at heavier doping and lower temperature too. Those values hang on the gap, and on giving electrons and holes the same relaxation time. r²SCAN can close a real gap. HSE06 gives these bands a gap of 0.06 eV.", "The bands have next to no gap or overlap, against a gap of 0.62 eV without spin–orbit coupling. A narrow gap or an overlap can change much with the method, and these results with it.", "The sums count the calculated bands' states within 1.2 eV of the band edges, with BoltzTraP2's limit on the Fermi function's argument (fd._FD_XMAX) set to 60. For the second set, our script finds the mean squared velocity at each energy in bins of 0.005 meV, on up to eight randomly shifted k-meshes.", "BoltzTraP2 interpolated the bands from 609 k-points that symmetry leaves distinct, and misses further points near the edges by about 2 meV. The crystal's lattice planes lie up to 24.1 Å apart, so each k-point near a band edge was put on a line of 16 across the zone, at right angles to those planes. As a check, the sums were repeated with lines of half as many, and with a Fourier series that is smoother from one line to the next, and on a coarser mesh of the interpolated bands, each time with other random shifts. That changes the given tables of Seebeck coefficients and conductivities by 5% or less, with a coefficient's size taken as at least 86 μV/K and at most 500.", "A null Seebeck coefficient at one doping is where the Fermi level would lie over 0.5 eV beyond the gap, which wasn't calculated.", "The values without an axis are for grains of all orientations side by side. It can conduct under 5% as well along c as it does at best, so the coefficient there is of little use, and a few carriers of the other sign can set it.", "The highest power factor is sought among the dopings of 10¹⁷ to 10²¹ per cm³ that give the coefficient the carriers' own sign, and leave the Fermi level within 0.5 eV of the gap. At 600 and 900 K it is still rising at one of those limits. At 600 and 900 K its coefficient is under 100 μV/K in size, so the carriers' own conduction of heat would leave a poor thermoelectric."]}, "run_times": {"this_property": ["r²SCAN single point, 2 runs (12 atoms): 4 s (27 k-points) and 23 s (144 k-points) on 4 vCPUs (Intel Xeon).", "r²SCAN single point with band energies (12 atoms, 98 k-points, bands at 71 k-points): 12 s on 16 vCPUs (AMD EPYC).", "r²SCAN single point with band energies (12 atoms, 98 k-points, bands at 4 k-points): 8 s on 4 vCPUs (Intel Xeon 6975P-C).", "r²SCAN+SOC single point with band energies, 4 runs (12 atoms, 98 k-points): from 25 s (bands at 3 k-points) to 64 s (bands at 51 k-points) on 16 vCPUs (Intel Xeon), summing to 2.9 min.", "r²SCAN+SOC single point with band energies, 3 runs (12 atoms, 98 k-points, bands at 178 k-points): 94 s to 3.6 min each on 16 vCPUs (Intel Xeon), summing to 8.3 min.", "BoltzTraP2, band interpolation and Boltzmann transport, 4 runs (12 atoms, 13 bands): from 27 s (309 irreducible k-points) to 70 s (609 irreducible k-points) on 4 vCPUs (AMD EPYC), summing to 3.4 min.", "Together these used 3.3 vCPU-hours."]}}